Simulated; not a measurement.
{"formula": "BaTm2ZnO5", "space_group": "Pnma", "property": "relaxed structure and ground state", "method": {"name": "revPBE+D3", "program": "our DFT code", "in_general": "The crystal is relaxed with density functional theory in our DFT code, a plane-wave PAW code, using revPBE+D3, with spin. That is revPBE, a GGA functional, with the D3(BJ) correction for dispersion forces. DFT starts from a learned potential's guess (PET-MAD or PET-OMat) where that lies near the starting structure, and from the starting structure too where the guess goes far. A few collinear magnetic orders are tried wherever a moment survives, and the relaxation keeps the starting symmetry unless such an order lowers it. All this is at 0 K, for perfectly ordered crystals, without zero-point energy, spin–orbit coupling or a Hubbard U.", "caveats": ["Holding 4f in the core can leave false steps in formation energy against La and Lu, which keep it in the valence. We haven't measured them in revPBE+D3. A frozen 4f shell overstates the lanthanides' contraction. In our r²SCAN tests against measured cells, insulators' volumes were typically 2% too large with Pr or Nd and 1 to 2% too small with Dy to Tm, against 0.5% too large with Y, La or Lu.", "Our PAW files hold the 4f electrons of Tm in the core, as those of a trivalent ion, so its 4f moments and levels are left out unless a method treats that shell by name."]}, "notes": ["Tm is calculated as trivalent, with its 4f electrons held in the core, so their moment and levels are left out. Its PAW file is pslibrary's, regenerated by Quantum ESPRESSO 7.5's atomic code with an added f projector that was set by agreement with VASP.", "Holding 4f in the core can leave false steps in formation energy against La and Lu, which keep it in the valence. We haven't measured them in revPBE+D3. A frozen 4f shell overstates the lanthanides' contraction. In our r²SCAN tests against measured cells, insulators' volumes were typically 2% too large with Pr or Nd and 1 to 2% too small with Dy to Tm, against 0.5% too large with Y, La or Lu."], "values": {"volume_Å3_per_atom": 13.4, "density_g_per_cm3": 8.55, "formation_energy_eV_per_atom": -2.931, "band_gap_eV": 3.19, "least_direct_gap_eV": 3.19, "magnetic_order_without_4f_moments": "none"}, "structure": {"cell": {"a": 12.197, "b": 5.656, "c": 6.99}, "sites": [["Ba", "4c", 0.1006, 0.25, 0.0791], ["Tm", "4c", 0.2078, 0.25, 0.6213], ["Tm", "4c", 0.4257, 0.25, 0.9011], ["Zn", "4c", 0.3489, 0.25, 0.3083], ["O", "4c", 0.3994, 0.25, 0.5786], ["O", "8d", 0.0653, 0.4999, 0.664], ["O", "8d", 0.224, 0.501, 0.362]], "relaxed_in": "revPBE+D3", "starting_structure": "a measured one from the Crystallography Open Database", "before_relaxation": {"space_group": "Pnma", "cell": {"a": 12.254, "b": 5.678, "c": 7.019}, "sites": [["Ba", "4c", 0.1001, 0.25, 0.0765], ["Tm", "4c", 0.2065, 0.25, 0.6208], ["Tm", "4c", 0.4278, 0.25, 0.8963], ["Zn", "4c", 0.3445, 0.25, 0.3092], ["O", "4c", 0.4029, 0.25, 0.61], ["O", "8d", 0.0769, 0.526, 0.672], ["O", "8d", 0.231, 0.501, 0.367]]}}, "measured": ["Measured at an unlisted temperature: a = 12.254 Å, b = 5.678 Å and c = 7.019 Å (Kaduk et al., Journal of Research of the National Institute of Standards and Technology, 1999; COD 1521353). The relaxed volume is 1.3% smaller. In the measured cell, the relaxed fractional coordinates put every atom within 0.23 Å of its measured place. One Tm atom's nearest neighbours in the measured crystal include O at 2.03 Å, and in the relaxed one those two lie 2.28 Å apart."], "notes_on_the_results": {"notes": ["Relaxed BaTm₂ZnO₅: space group Pnma, 36 atoms in the primitive cell, 13.40 Å³ per atom, 8.55 g/cm³", "Neighbours: Ba has 11 O at 2.69 to 3.26 Å and 1 Zn at 3.17 Å. Tm1 and Tm2 have 7 O at 2.26 to 2.36 Å and 1 Zn at 2.78 to 3.00 Å. Zn has 5 O (1 at 1.99, 2 at 2.03 and 2 at 2.12 Å) and 2 Tm at 2.78 and 3.00 Å [ZnO₅ square pyramid]. O1 has 1 Zn at 1.99 Å, 2 Tm at 2.28 and 2.36 Å and 3 Ba (1 at 2.69 and 2 at 2.83 Å). O2 and O3 have 1 Zn at 2.03 to 2.12 Å, 3 Tm at 2.26 to 2.35 Å and 2 Ba at 2.86 to 3.26 Å. The shortest Tm–Tm distance is 3.30 Å, Ba–Tm 3.46 Å and Ba–Ba 3.91 Å.", "DFT ends in this structure both from the starting structure and from a learned potential's guess.", "Formation energy: −2.931 eV per atom, from bcc Ba (space group Im-3m), hcp Tm (space group P6_3/mmc), hcp Zn (space group P6_3/mmc) and O₂ molecules.", "Magnetism: no moments survive from a start with parallel spins. Tm's 4f moment is left out, since its 4f electrons are held in the core.", "Band gap (revPBE+D3): 3.19 eV, direct, at Γ."]}, "run_times": {"this_calculation": ["The learned potential PET-OMat, first guess at the structure, which DFT may not use (36 atoms): 8 s on 4 vCPUs (Intel Xeon).", "Our DFT code, revPBE+D3 single point, 3 runs (36 atoms): from 42 s (80 k-points) to 47 s (24 k-points, spin-polarised) on 4 vCPUs (AMD EPYC), summing to 2.3 min.", "Our DFT code, revPBE+D3 relaxation, 2 runs (36 atoms): 57 s (18 k-points, 9 steps) and 62 s (24 k-points, 7 steps) on 16 vCPUs (Intel Xeon).", "Our DFT code, revPBE+D3 single point with band energies (36 atoms, 24 k-points, bands at 60 k-points): 36 s on 16 vCPUs (Intel Xeon).", "Our DFT code, revPBE+D3 single point with band energies (36 atoms, 24 k-points, bands at 4 k-points): 35 s on 4 vCPUs (Intel Xeon).", "s-dftd3, D3 dispersion energies at several volumes (36 atoms): 1 s on 4 vCPUs (AMD EPYC).", "Together these used 53 vCPU-minutes."]}}